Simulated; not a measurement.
{"molecule": "Pt(OAc)", "what": "The cross section and rate for the ionisation of (acetato)platinum by electrons, with its polarisability, in the gas", "formula": "C2H3O2Pt", "ligands": {"OAc": "acetato"}, "about": "Each species is calculated as one molecule in vacuum, in its lowest form found. Molecules are chosen to fill series, and some have never been made.", "series": ["The ions of M(OAc), in the gas", "The ions of PtX, in the gas"], "method": {"structure": "The lowest form found of the neutral, a doublet, from starts that the learned potential OrbMol-v2 proposed. It was relaxed in ωB97X-D3(BJ), in PySCF.", "cross_section": "The binary-encounter-Bethe (BEB) model of Kim and Rudd (Phys. Rev. A 50, 3954), a formula with no fitted constant, on the binding and kinetic energies of Hartree–Fock orbitals from PySCF 2.15.1. Those are in def2-TZVP. The level with the largest share (84%) of the orbital that ωB97X-D3(BJ)'s ion lacks is moved to ωB97M-V's vertical ionisation energy, as is any that lies above that, and the others keep Hartree–Fock's energies, which are often too deep. The rates depend strongly on those levels, so they're rougher than the peak. It's the total over all the ions that a collision gives, but leaves out excitation followed by autoionisation. Orbitals of like energies are listed together. Atoms beyond Ne have that basis uncontracted, and SBKJC core potentials, after Huo and Kim (Chem. Phys. Lett. 319, 576). Ionisation from those cores is left out.", "on_G₀W₀'s_levels": "The same sum, on ωB97X-D3(BJ)'s orbitals in that basis, with their binding energies from PySCF's G₀W₀ (density-fitted, by analytic continuation), and with no level moved. Each estimates a band of the photoelectron spectrum, without spin–orbit coupling, though beyond about 20 eV a real band often breaks up into satellites. Levels that DFT puts deeper than 40 eV only keep DFT's energies, and are marked so. A level's make-up is Löwdin's, in the free atoms' orbitals. Each spin has levels of its own, which only roughly stand for the ion's multiplets.", "dipole_and_polarisability": "ωB97M-V without its VV10 term, in PySCF, with all electrons in x2c-TZVPPall and diffuse functions. The polarisability is the electronic part alone, from the dipole in small static fields."}, "checks_against_measurements": ["On 1 measured peak cross section of a transition metal's compound, BEB on Hartree–Fock's levels is off by 0.30 Å² (2.0%), but that is too few to judge. BEB on G₀W₀'s levels is off by 9.7%.", "The rates, and the cross sections away from the peak, aren't checked.", "On 23 measured first photoelectron bands of transition metals' compounds (mostly closed shells), G₀W₀ is off by a mean of 0.25 eV (2.6%) and at most 0.7 eV, which passes the limit of 5% that was set beforehand. Their deeper levels aren't checked.", "On 16 measured polarisabilities (of hydrides, halides, three metallocenes and OsO4), ωB97M-V is off by a mean of 0.31 Å³ (3.6%), which passes the limit of 6% that was set beforehand, as do its trends. It had no case like this one, so this counts as unchecked."], "doubts": ["Some of these results are doubtful; see the notes after them."], "vertical_ionisation_energy_eV": {"ωB97M-V": 8.55, "PBE0-D3(BJ)": 8.5, "r²SCAN-D4": 8.42, "B2GP-PLYP-D3(BJ)": 8.62, "CCSD(T)": 8.45}, "Hartree–Fock_orbitals_[binding_eV,kinetic_eV,electrons]": [[9.8, 52.9, 1], [10.4, 68.5, 2, "moved to the ionisation energy"], [10.7, 63.0, 2], [11.0, 66.6, 1], [11.3, 64.5, 2], [11.9, 64.9, 1], [12.3, 61.3, 2], [12.8, 57.4, 2], [13.5, 55.0, 1], [14.2, 66.0, 1], [14.8, 36.2, 2], [15.2, 33.7, 2], [17.1, 37.3, 2], [17.7, 53.7, 1], [18.1, 48.2, 2], [18.3, 54.6, 1], [20.3, 59.0, 2], [27.3, 38.6, 2], [35.4, 77.1, 2], [38.8, 67.3, 2], [68.9, 63.8, 3], [70.9, 63.7, 2], [71.7, 63.6, 1], [119.8, 48.7, 2], [307.4, 436.0, 4], [558.8, 794.4, 4]], "BEB_cross_section_Å²": {"10 eV": 0.172, "12 eV": 0.676, "15 eV": 2.04, "20 eV": 4.76, "30 eV": 8.9, "50 eV": 12.5, "70 eV": 13.5, "100 eV": 13.6, "200 eV": 11.3, "500 eV": 6.92, "1000 eV": 4.27}, "its_peak": {"eV": 84, "Å²": 13.7}, "BEB_rate_coefficient_for_Maxwellian_electrons_m³_per_s": {"kT = 2 eV": {"value": 3.9e-16, "with_the_methods'_highest_and_lowest_ionisation_energies": [3.8e-16, 4e-16]}, "kT = 3 eV": {"value": 2.9e-15, "with_the_methods'_highest_and_lowest_ionisation_energies": [2.8e-15, 2.9e-15]}, "kT = 5 eV": {"value": 1.8e-14, "with_the_methods'_highest_and_lowest_ionisation_energies": [1.8e-14, 1.8e-14]}, "kT = 10 eV": {"value": 9.1e-14, "with_the_methods'_highest_and_lowest_ionisation_energies": [9.1e-14, 9.2e-14]}}, "on_G₀W₀'s_levels": {"G₀W₀_levels_[binding_eV,kinetic_eV,electrons,make-up]": [[8.6, 71.5, 1, "53% Pt 5d, 42% O 2p"], [8.7, 53.8, 1, "80% Pt 5d"], [8.8, 64.7, 1, "87% Pt 5d"], [9.1, 60.5, 2, "88% Pt 5d"], [9.3, 65.5, 1, "84% Pt 5d"], [9.5, 63.0, 2, "94% Pt 5d"], [9.9, 63.2, 1, "94% Pt 5d"], [11.2, 63.8, 2, "84% O 2p"], [11.4, 62.1, 1, "84% O 2p"], [11.9, 56.1, 1, "54% O 2p, 22% C 2p"], [12.2, 56.0, 1, "50% O 2p, 25% C 2p"], [12.2, 66.4, 1, "62% O 2p, 33% Pt 5d"], [14.0, 37.3, 2, "42% C 2p, 26% O 2p"], [14.5, 35.9, 2, "48% C 2p, 31% H 1s"], [16.0, 37.1, 2, "50% C 2p, 34% O 2p"], [16.2, 52.4, 3, "50% O 2p, 26% C 2p"], [16.5, 54.6, 1, "56% O 2p"], [18.3, 57.4, 2, "35% O 2p"], [24.2, 39.5, 2, "48% C 2s, 24% H 1s"], [30.1, 78.7, 2, "68% O 2s, 28% C 2p"], [33.2, 67.8, 2, "54% O 2s, 26% C 2s"], [61.8, 64.3, 4, "100% Pt 5p", "DFT's"], [63.0, 64.2, 2, "100% Pt 5p", "DFT's"], [108.0, 50.1, 2, "100% Pt 5s", "DFT's"], [281.4, 435.5, 4, "99% C 1s", "DFT's"], [523.1, 793.8, 4, "100% O 1s", "DFT's"]], "BEB_cross_section_Å²": {"10 eV": 0.398, "12 eV": 1.43, "15 eV": 3.34, "20 eV": 6.67, "30 eV": 11.3, "50 eV": 15.1, "70 eV": 16.1, "100 eV": 15.9, "200 eV": 13.0, "500 eV": 7.87, "1000 eV": 4.83}, "its_peak": {"eV": 78, "Å²": 16.1}, "BEB_rate_coefficient_for_Maxwellian_electrons_m³_per_s": {"kT = 2 eV": 6.9e-16, "kT = 3 eV": 4.7e-15, "kT = 5 eV": 2.6e-14, "kT = 10 eV": 1.2e-13}, "agreement": "Its first level, at 8.63 eV, is 2% below ωB97M-V's vertical ionisation energy without its spin–orbit shift. Its peak is 18% above that on Hartree–Fock's levels, and its rate at kT = 3 eV is 62% above theirs."}, "in_ωB97M-V": {"dipole_moment_D": 0.56, "mean_polarisability_Å³": 9.41}, "atoms_in_ωB97X-D3(BJ)_Å": "Pt 0.000 0.000 0.000; O 0.223 0.492 -2.086; C 1.457 0.209 -2.026; C 2.338 0.369 -3.229; O 1.938 -0.188 -0.923; H 3.169 -0.333 -3.182; H 1.758 0.227 -4.140; H 2.740 1.385 -3.226", "notes_on_the_results": {"doubts": ["In ωB97M-V, Pt(OAc)⁺ at the neutral's structure is a mixture of spins (⟨S²⟩ is 0.31, against 0.00 for a pure singlet), and no energy is corrected for that."]}, "run_times": ["ωB97X-D3(BJ) relaxations of a neutral species, with its vibrations, and its single points in four functionals and with spin–orbit coupling, and its ions at that structure, its Hartree–Fock orbitals and its dipole in small fields, in PySCF (8 atoms): 915 s on 8 vCPUs (AMD EPYC).", "ωB97X-D3(BJ) single points of a neutral and its cation, with the neutral's Hartree–Fock orbitals and G0W0 levels, in PySCF (8 atoms): 111 s on 4 vCPUs (AMD EPYC)."]}